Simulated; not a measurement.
{"conductor": "TiC (rock salt)", "boundary": "Σ67 (337)[1-10] symmetric tilt boundary", "disorientation_deg": 60.5, "series": ["The resistance of grain boundaries in TiC (rock salt): symmetric tilt about [1-10]", "The resistance of the Σ67 (337)[1-10] symmetric tilt boundary in cubic conductors"], "method": "Landauer transmission at zero bias between two semi-infinite perfect crystals, from plane-wave PAW DFT in our DFT code, in r²SCAN, PBEsol and LAK (the meta-GGA of Lebeda, Aschebrock and Kümmel), all on one structure. The junction's potential comes from a slab of 280 atoms, with about 25 Å or more of each crystal, k-points that span 57 Å or more, Fermi–Dirac occupations at 300 K and no search for lower electronic states. Each crystal's potential comes from a bulk run of its own. The plane waves fade out smoothly around 390 eV in r²SCAN, 390 eV in PBEsol and 570 eV in LAK. The conductance per area, G, is averaged over the electrons' energies at 300 K, with the atoms at rest, and is summed over 1,242 inequivalent k-points in r²SCAN, which the program refined. With G₁ and G₂ the perfect crystals' ballistic conductances, the specific resistance is 1/G − (1/G₁ + 1/G₂)/2, a formula that takes the arriving electrons' directions to be randomised. 1 fΩ m² is 10⁻¹⁵ Ω m². In r²SCAN, PBEsol and LAK we left out the program's second self-consistent run, at 300 K and on refined k-points.", "structure_found_by": "The clean boundary is flat, ordered and at 0 K. 3,324 trials on interatomic potentials, ranked by the learned potential PET-MAD, proposed its forms, at the crystal's own composition. r²SCAN relaxed the best in a periodic bicrystal, whose boundaries are about 12 Å apart, and this is the lowest that ended soundly, or the simplest that ties with it. It was then set between two perfect crystals at r²SCAN's lattice, which were held at the offset of that bicrystal's grains, and r²SCAN relaxed the 24 Å between them again, in a slab with about 7 Å or more of each.", "tests": "On 15 ordered grain boundaries in 11 conductors, 25 Å of each crystal in the slab changed the resistance by at most 0.5%. Relaxing a region about 10 Å thicker around each of those boundaries changed its resistance by at most 2%. As a second code, SIESTA with TBtrans repeated 200 of our smaller ordered boundaries in PBEsol, on the same structures and by the same formula. Of those, 95 had a guest, and 183 were drawn at random. It gave no result on 2 more. Our DFT code's whole resistance differed from SIESTA's by a median 1.3%, and by at most 20%.", "lab_check": "We found no usable measurement of the resistance of a boundary or fault in such a compound. On elemental metals' clean boundaries this method missed its lab check, as in earlier studies, since real polycrystals resisted up to several times as much.", "results": {"r²SCAN": {"specific_resistance_fOhm_m2": 26.3, "conductance_per_fOhm_m2": 0.03401, "perfect_crystal's_ballistic_conductance_per_fOhm_m2": 0.326, "percent_of_channels_reflected": 89.6, "program's_estimate_of_the_k_sum's_error_in_the_conductance_percent": 0.9}, "PBEsol": {"specific_resistance_fOhm_m2": 22.9, "conductance_per_fOhm_m2": 0.03842, "perfect_crystal's_ballistic_conductance_per_fOhm_m2": 0.323, "percent_of_channels_reflected": 88.1, "program's_estimate_of_the_k_sum's_error_in_the_conductance_percent": 0.9}, "LAK": {"specific_resistance_fOhm_m2": 25.8, "conductance_per_fOhm_m2": 0.03472, "perfect_crystal's_ballistic_conductance_per_fOhm_m2": 0.33, "percent_of_channels_reflected": 89.5, "program's_estimate_of_the_k_sum's_error_in_the_conductance_percent": 0.9}}, "range_across_methods_as_percent_of_their_mean": 13.6, "resistivity_that_one_such_boundary_across_a_line_every_10_nm_would_add_uOhm_cm": {"r²SCAN": 263, "PBEsol": 229, "LAK": 258}, "copper_calculated_likewise": {"boundary": "Σ5 (210)[001] symmetric tilt boundary", "specific_resistance_fOhm_m2": {"r²SCAN": 0.142, "PBEsol": 0.14, "LAK": 0.146}, "this_boundary's_over_that": {"r²SCAN": 190, "PBEsol": 160, "LAK": 180}}, "the_boundary": {"about": "In r²SCAN, for the clean boundary in the periodic bicrystal. A bond joins unlike atoms within 2.7 Å. An atom is disturbed if its neighbours lie, as a root mean square, over a tenth of the shortest bond from their places in either grain.", "lattice_constants_A": [4.328, 4.328, 4.328], "energy_J_m2": 2.186, "excess_volume_A3_per_A2": 0.18, "repeat's_area_A2": 38.3, "the_boundary's_plane_is": "no mirror or glide plane", "disturbed_atoms_per_nm2": 62.6, "net_bonds_missing_per_nm2": 10.4, "shortest_distances_A": {"bicrystal": {"C–C": 1.38, "C–Ti": 2.0, "Ti–Ti": 2.88}, "bulk": {"C–C": 3.06, "C–Ti": 2.16, "Ti–Ti": 3.06}}}, "its_electrons": {"method": "r²SCAN", "percent_reflected_at_0.15_eV_below_the_Fermi_level_at_it_and_0.15_eV_above": [89, 90, 84]}, "structure": {"repeat_in_the_plane_A": [[3.0601, 0.0, 0.0], [-1.53, 12.5238, 0.0]], "lower_crystal": {"fills_the_heights_below_A": -0.148, "vectors_A": [[-3.0601, 0.0, 0.0], [1.53, -12.5238, 0.0], [-1.53, 5.0469, 0.5287]], "atoms_A": [["Ti", 0.765, 1.407, 2.363], ["C", 0.765, 2.902, 5.8]]}, "atoms_between_A": [["C", 0.765, 10.004, -0.018], ["Ti", 0.765, 6.264, 0.249], ["C", 0.765, 2.528, 0.506], ["Ti", -0.765, 11.311, 0.776], ["C", -0.765, 7.576, 1.038], ["Ti", 2.295, 3.835, 1.302], ["C", 2.295, 0.095, 1.567], ["Ti", 0.765, 8.882, 1.833], ["C", 0.765, 5.145, 2.091], ["Ti", 0.765, 1.401, 2.358], ["C", -0.765, 10.188, 2.628], ["Ti", -0.765, 6.455, 2.889], ["C", 2.295, 2.711, 3.147], ["Ti", 0.765, 11.493, 3.419], ["C", 0.765, 7.762, 3.681], ["Ti", 0.765, 4.023, 3.937], ["C", 0.765, 0.275, 4.209], ["Ti", -0.765, 9.067, 4.478], ["C", 2.295, 5.335, 4.731], ["Ti", 2.295, 1.586, 4.986], ["C", 0.765, 10.369, 5.279], ["Ti", 0.765, 6.647, 5.531], ["C", 0.765, 2.894, 5.776], ["Ti", -0.765, 11.672, 6.061], ["C", -0.765, 7.948, 6.341], ["Ti", 2.295, 4.223, 6.56], ["C", 2.295, 0.451, 6.853], ["Ti", 0.765, 9.247, 7.117], ["C", 0.765, 5.544, 7.363], ["Ti", 0.765, 1.76, 7.577], ["C", -0.765, 10.535, 7.942], ["Ti", -0.765, 6.837, 8.183], ["C", 2.295, 3.088, 8.379], ["Ti", 0.765, 11.84, 8.703], ["C", 0.765, 8.135, 9.051], ["Ti", 0.765, 4.401, 9.142], ["C", 0.765, 0.621, 9.528], ["Ti", -0.765, 9.412, 9.744], ["C", 2.295, 5.787, 10.098], ["Ti", 2.295, 1.976, 10.133], ["C", 0.765, 10.721, 10.607], ["C", 0.765, 3.345, 10.849], ["Ti", 0.765, 6.992, 10.861], ["Ti", -0.765, 11.952, 11.3], ["Ti", 2.295, 4.558, 11.72], ["C", 0.765, 9.809, 11.721], ["C", 0.765, 2.521, 11.959], ["C", 0.765, 5.717, 12.85], ["Ti", -0.765, 8.736, 12.901], ["Ti", 2.295, 1.277, 12.931], ["C", 0.765, 7.11, 13.246], ["C", -0.765, 12.465, 13.426], ["Ti", 0.765, 3.585, 13.956], ["Ti", 0.765, 11.155, 14.194], ["C", 2.295, 2.372, 14.618], ["Ti", 2.295, 6.04, 14.651], ["C", -0.765, 9.751, 14.775], ["Ti", 0.765, 0.993, 15.392], ["C", 0.765, 4.809, 15.54], ["Ti", 0.765, 8.53, 15.733], ["C", 0.765, 12.193, 16.041], ["C", -0.765, 7.199, 16.44], ["Ti", 2.295, 3.462, 16.443], ["Ti", -0.765, 10.925, 16.847], ["C", 0.765, 2.147, 17.167], ["Ti", 0.765, 5.921, 17.348], ["C", 0.765, 9.592, 17.541], ["Ti", 2.295, 0.827, 17.945], ["C", 2.295, 4.606, 18.172], ["Ti", -0.765, 8.315, 18.386], ["C", -0.765, 12.025, 18.676], ["Ti", 0.765, 3.278, 18.993], ["C", 0.765, 7.021, 19.179], ["Ti", 0.765, 10.733, 19.475], ["C", 2.295, 1.954, 19.76], ["Ti", 2.295, 5.715, 19.997], ["C", -0.765, 9.428, 20.237], ["Ti", 0.765, 0.643, 20.546], ["C", 0.765, 4.4, 20.8], ["Ti", 0.765, 8.13, 21.043], ["C", 0.765, 11.854, 21.314], ["Ti", 2.295, 3.083, 21.594], ["C", -0.765, 6.825, 21.842], ["Ti", -0.765, 10.551, 22.109], ["C", 0.765, 1.77, 22.381], ["Ti", 0.765, 5.514, 22.635], ["C", 0.765, 9.248, 22.898], ["Ti", 2.295, 0.459, 23.167], ["C", 2.295, 4.206, 23.438], ["Ti", -0.765, 7.936, 23.688]], "upper_crystal": {"fills_the_heights_above_A": 23.822, "vectors_A": [[3.0601, 0.0, 0.0], [-1.53, 12.5238, 0.0], [1.53, -5.0469, 0.5287]], "atoms_A": [["Ti", 0.765, 11.117, 14.173], ["C", 0.765, 9.622, 17.609]]}}, "run_times": ["r²SCAN relaxation between two leads, in our DFT code (142 atoms): 252 s on 32 vCPUs (Intel Xeon).", "r²SCAN transmission in our DFT code (280 atoms): 295 s on one H100.", "PBEsol transmission in our DFT code (280 atoms): 265 s on one H100.", "LAK transmission in our DFT code (280 atoms): 390 s on one H100."]}